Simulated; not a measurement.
{"material": "Ge/In₀.₁₈₇₅Ga₀.₈₁₂₅P on Ge(110)", "family": "junctions between semiconductors of different families", "design": {"substrate": "Ge", "face": "110", "first": "Ge", "second": "In0.1875Ga0.8125P"}, "junction": "Ge/In₀.₁₈₇₅Ga₀.₈₁₂₅P on Ge(110)", "substrate": "Ge", "face": "110", "method": "VASP. Each layer is strained to the substrate's lattice and relaxed in r²SCAN+rVV10. Its band edges are HSE06's, plus the shift that spin–orbit coupling gives the valence edge in r²SCAN. A superlattice of the two, relaxed in r²SCAN, lines them up. An alloy's conduction edge is the centre of its lowest unfolded valley. Its valence edge comes from the centre of its cell's three top levels, split again by the standard three-band formula, with its parents' calculated splitting under this strain and the cell's own strength of spin–orbit coupling.", "check_against_measurements": {"summary": "Against 14 measured junctions between families, the barrier for holes missed by 0.38 eV on average and by up to 0.75. Ten have germanium or its tin alloy as one side, six of them from one laboratory, and all ten steps came out too large in size. Only two join a III–V to a II–VI, and both came out about 0.2 eV too small. The other two, with silicon and copper chloride, came out 0.6 eV too small, and silicon-rich layers were left out of these rules after that was seen. Ten were measured on (001), where the offset depends on the interface's make-up, and all were calculated on (110). Barriers for electrons missed by 0.34 on average, their changes were no better than predicting none, and the gaps weren't scored.", "properties": {"barrier for holes": {"bar": "missed, with values 0.38 eV off on average against a bar of 0.34, though its error in a change is 0.17 where predicting no change has 0.49", "least_change_taken_as_resolved": "0.65 eV"}}, "failed": {"barrier for electrons": "an error in a change of 0.34 eV, against a bar of 0.17 and 0.33 for predicting no change"}}, "limits": "The atoms are at rest and the interfaces abrupt. Each layer is taken as coherent and uniform, whether or not it could be grown so. This method's gaps are mostly too small, by up to about 0.3 eV in cubic III–V compounds, 0.5 in cubic II–VI ones and 0.9 in ZnO, so it can close a narrow gap that is really open. Real interfaces between families mix and dope each other, which is left out. Against the centre of the top levels in cells of 256 atoms, in r²SCAN without spin–orbit coupling, an alloy's valence edge was mostly within 0.04 eV, but up to 0.12 too low in alloys of very unlike anions, whose highest, partly localised level lay up to 0.18 above it. The small cell also mixes the valleys, so the conduction edge can lie 0.3 eV above the cell's lowest level, and is then uncertain by about 0.1.", "definition": "A barrier is the step in energy that a carrier meets in passing from the first layer into the second, as the mean of the superlattice's two interfaces. For electrons it is the second layer's conduction edge less the first's, and for holes the first layer's valence edge less the second's.", "barriers_eV": {"HSE06": {"electrons": 0.27, "holes": 0.838}, "HSE06 with spin–orbit coupling": {"electrons": 0.27, "holes": 0.929}}, "alignment_as_calculated": "of type I, with both carriers in the first layer, though its smaller barrier is near enough to zero for the method's error to change the type", "first_layer": {"material": "Ge", "cell": "four atoms", "unstrained_a_by_Vegards_law_A": 5.65, "mean_strain_in_plane_percent": 0.0, "strain_along_growth_axis_percent": -0.0, "mean_tensile_stress_in_plane_GPa": -0.1, "mean_bond_lengths_A": {"Ge–Ge": 2.447}, "band_gap_eV": {"HSE06": 0.812, "HSE06 with spin–orbit coupling": 0.716}, "HSE06_valleys_above_conduction_edge_eV": {"L": [-0.0, -0.0, 0.0, 0.0], "Γ": [0.09], "Δ": [0.24, 0.24, 0.24], "X": [0.44, 0.44, 0.44]}, "r2SCAN_splitting_of_top_two_valence_bands_eV": 0.0, "structure_before_relaxing": {"cell_A": [[3.995, 0.0, 0.0], [0.0, 5.65, 0.0], [0.0, 0.0, 3.995]], "symbols": ["Ge", "Ge", "Ge", "Ge"], "positions_A": [[0.0, 0.0, 0.999], [0.0, 1.412, 2.996], [1.998, 2.825, 2.996], [1.998, 4.238, 0.999]]}, "structure_after_relaxing": {"cell_A": [[3.995, 0.0, 0.0], [0.0, 5.65, 0.0], [0.0, 0.0, 3.995]], "symbols": ["Ge", "Ge", "Ge", "Ge"], "positions_A": [[0.0, 0.0, 0.999], [0.0, 1.412, 2.996], [1.998, 2.825, 2.996], [1.998, 4.238, 0.999]]}}, "second_layer": {"material": "In0.1875Ga0.8125P", "cell": "one special quasirandom structure of 32 atoms", "unstrained_a_by_Vegards_law_A": 5.519, "mean_strain_in_plane_percent": 2.37, "strain_along_growth_axis_percent": -1.13, "mean_tensile_stress_in_plane_GPa": 4.1, "mean_bond_lengths_A": {"Ga–P": 2.394, "In–P": 2.533}, "band_gap_eV": {"HSE06": 1.92, "HSE06 with spin–orbit coupling": 1.915}, "HSE06_valleys_above_conduction_edge_eV": {"Γ": [0.0], "L": [0.01, 0.01, 0.34, 0.34], "X": [0.21, 0.21, 0.13], "Δ": [0.2, 0.2, 0.18]}, "splitting_of_top_two_valence_bands_from_its_parents_under_this_strain_eV": 0.227, "small_cells_own_highest_level_above_the_valence_edge_eV": -0.0, "structure_before_relaxing": {"cell_A": [[7.99, 0.0, 0.0], [0.0, 11.3, 0.0], [0.0, 0.0, 7.696]], "symbols": ["In", "P", "Ga", "P", "Ga", "P", "Ga", "P", "In", "P", "Ga", "P", "Ga", "P", "Ga", "P", "Ga", "P", "Ga", "P", "Ga", "P", "Ga", "P", "In", "P", "Ga", "P", "Ga", "P", "Ga", "P"], "positions_A": [[0.0, 0.0, 0.962], [0.0, 1.412, 2.886], [1.998, 2.825, 2.886], [1.998, 4.238, 0.962], [0.0, 0.0, 4.81], [0.0, 1.412, 6.734], [1.998, 2.825, 6.734], [1.998, 4.238, 4.81], [0.0, 5.65, 0.962], [0.0, 7.062, 2.886], [1.998, 8.475, 2.886], [1.998, 9.888, 0.962], [0.0, 5.65, 4.81], [0.0, 7.062, 6.734], [1.998, 8.475, 6.734], [1.998, 9.888, 4.81], [3.995, 0.0, 0.962], [3.995, 1.412, 2.886], [5.993, 2.825, 2.886], [5.993, 4.238, 0.962], [3.995, 0.0, 4.81], [3.995, 1.412, 6.734], [5.993, 2.825, 6.734], [5.993, 4.238, 4.81], [3.995, 5.65, 0.962], [3.995, 7.062, 2.886], [5.993, 8.475, 2.886], [5.993, 9.888, 0.962], [3.995, 5.65, 4.81], [3.995, 7.062, 6.734], [5.993, 8.475, 6.734], [5.993, 9.888, 4.81]]}, "structure_after_relaxing": {"cell_A": [[7.99, 0.0, 0.0], [0.0, 11.3, 0.0], [0.0, 0.0, 7.717]], "symbols": ["In", "P", "Ga", "P", "Ga", "P", "Ga", "P", "In", "P", "Ga", "P", "Ga", "P", "Ga", "P", "Ga", "P", "Ga", "P", "Ga", "P", "Ga", "P", "In", "P", "Ga", "P", "Ga", "P", "Ga", "P"], "positions_A": [[-0.0, -0.024, 0.965], [0.0, 1.481, 2.995], [2.011, 2.787, 2.946], [1.999, 4.071, 0.965], [0.0, 0.002, 4.823], [-0.0, 1.481, 6.651], [2.011, 2.787, 6.701], [2.011, 4.275, 4.823], [-0.0, 5.624, 0.965], [-0.0, 7.161, 2.977], [2.014, 8.493, 2.942], [2.091, 9.819, 0.965], [0.0, 5.663, 4.823], [0.0, 7.161, 6.669], [2.014, 8.493, 6.704], [1.995, 9.947, 4.823], [3.995, -0.021, 0.965], [3.995, 1.396, 2.911], [5.979, 2.787, 2.946], [5.992, 4.071, 0.965], [3.995, -0.012, 4.823], [3.995, 1.396, 6.735], [5.979, 2.787, 6.7], [5.979, 4.275, 4.823], [3.995, 5.625, 0.965], [3.995, 7.137, 2.993], [5.976, 8.493, 2.942], [5.899, 9.819, 0.965], [3.995, 5.652, 4.823], [3.995, 7.137, 6.654], [5.976, 8.493, 6.704], [5.995, 9.947, 4.823]]}}, "superlattice_before_relaxing": {"cell_A": [[7.99, 0.0, 0.0], [0.0, 11.3, 0.0], [0.0, 0.0, 31.414]], "symbols": ["Ge", "Ge", "Ge", "Ge", "Ge", "Ge", "Ge", "Ge", "Ge", "Ge", "Ge", "Ge", "Ge", "Ge", "Ge", "Ge", "Ge", "Ge", "Ge", "Ge", "Ge", "Ge", "Ge", "Ge", "Ge", "Ge", "Ge", "Ge", "Ge", "Ge", "Ge", "Ge", "Ge", "Ge", "Ge", "Ge", "Ge", "Ge", "Ge", "Ge", "Ge", "Ge", "Ge", "Ge", "Ge", "Ge", "Ge", "Ge", "Ge", "Ge", "Ge", "Ge", "Ge", "Ge", "Ge", "Ge", "Ge", "Ge", "Ge", "Ge", "Ge", "Ge", "Ge", "Ge", "In", "P", "Ga", "P", "Ga", "P", "Ga", "P", "In", "P", "Ga", "P", "Ga", "P", "Ga", "P", "Ga", "P", "Ga", "P", "Ga", "P", "Ga", "P", "In", "P", "Ga", "P", "Ga", "P", "Ga", "P", "In", "P", "Ga", "P", "Ga", "P", "Ga", "P", "In", "P", "Ga", "P", "Ga", "P", "Ga", "P", "Ga", "P", "Ga", "P", "Ga", "P", "Ga", "P", "In", "P", "Ga", "P", "Ga", "P", "Ga", "P"], "positions_A": [[7.99, 0.0, 0.999], [7.99, 1.412, 2.996], [1.998, 2.825, 2.996], [1.998, 4.238, 0.999], [7.99, 0.0, 4.994], [7.99, 1.412, 6.992], [1.998, 2.825, 6.992], [1.998, 4.238, 4.994], [7.99, 0.0, 8.989], [7.99, 1.412, 10.987], [1.998, 2.825, 10.987], [1.998, 4.238, 8.989], [7.99, 0.0, 12.984], [7.99, 1.412, 14.982], [1.998, 2.825, 14.982], [1.998, 4.238, 12.984], [7.99, 5.65, 0.999], [7.99, 7.062, 2.996], [1.998, 8.475, 2.996], [1.998, 9.888, 0.999], [7.99, 5.65, 4.994], [7.99, 7.062, 6.992], [1.998, 8.475, 6.992], [1.998, 9.888, 4.994], [7.99, 5.65, 8.989], [7.99, 7.062, 10.987], [1.998, 8.475, 10.987], [1.998, 9.888, 8.989], [7.99, 5.65, 12.984], [7.99, 7.062, 14.982], [1.998, 8.475, 14.982], [1.998, 9.888, 12.984], [3.995, 0.0, 0.999], [3.995, 1.412, 2.996], [5.993, 2.825, 2.996], [5.993, 4.238, 0.999], [3.995, 0.0, 4.994], [3.995, 1.412, 6.992], [5.993, 2.825, 6.992], [5.993, 4.238, 4.994], [3.995, 0.0, 8.989], [3.995, 1.412, 10.987], [5.993, 2.825, 10.987], [5.993, 4.238, 8.989], [3.995, 0.0, 12.984], [3.995, 1.412, 14.982], [5.993, 2.825, 14.982], [5.993, 4.238, 12.984], [3.995, 5.65, 0.999], [3.995, 7.062, 2.996], [5.993, 8.475, 2.996], [5.993, 9.888, 0.999], [3.995, 5.65, 4.994], [3.995, 7.062, 6.992], [5.993, 8.475, 6.992], [5.993, 9.888, 4.994], [3.995, 5.65, 8.989], [3.995, 7.062, 10.987], [5.993, 8.475, 10.987], [5.993, 9.888, 8.989], [3.995, 5.65, 12.984], [3.995, 7.062, 14.982], [5.993, 8.475, 14.982], [5.993, 9.888, 12.984], [7.99, 11.276, 16.945], [0.0, 1.481, 18.976], [2.011, 2.787, 18.926], [1.999, 4.071, 16.945], [0.0, 0.002, 20.804], [7.99, 1.481, 22.632], [2.011, 2.787, 22.681], [2.011, 4.275, 20.804], [7.99, 5.624, 16.945], [7.99, 7.161, 18.958], [2.014, 8.493, 18.922], [2.091, 9.819, 16.945], [0.0, 5.663, 20.804], [0.0, 7.161, 22.65], [2.014, 8.493, 22.685], [1.995, 9.947, 20.804], [3.995, 11.279, 16.945], [3.995, 1.396, 18.891], [5.979, 2.787, 18.926], [5.992, 4.071, 16.945], [3.995, 11.288, 20.804], [3.995, 1.396, 22.716], [5.979, 2.787, 22.681], [5.979, 4.275, 20.804], [3.995, 5.625, 16.945], [3.995, 7.137, 18.973], [5.976, 8.493, 18.922], [5.899, 9.819, 16.945], [3.995, 5.652, 20.804], [3.995, 7.137, 22.634], [5.976, 8.493, 22.685], [5.995, 9.947, 20.804], [7.99, 11.276, 24.662], [0.0, 1.481, 26.693], [2.011, 2.787, 26.643], [1.999, 4.071, 24.662], [0.0, 0.002, 28.521], [7.99, 1.481, 30.349], [2.011, 2.787, 30.398], [2.011, 4.275, 28.521], [7.99, 5.624, 24.662], [7.99, 7.161, 26.675], [2.014, 8.493, 26.639], [2.091, 9.819, 24.662], [0.0, 5.663, 28.521], [0.0, 7.161, 30.367], [2.014, 8.493, 30.402], [1.995, 9.947, 28.521], [3.995, 11.279, 24.662], [3.995, 1.396, 26.608], [5.979, 2.787, 26.643], [5.992, 4.071, 24.662], [3.995, 11.288, 28.521], [3.995, 1.396, 30.433], [5.979, 2.787, 30.398], [5.979, 4.275, 28.521], [3.995, 5.625, 24.662], [3.995, 7.137, 26.69], [5.976, 8.493, 26.639], [5.899, 9.819, 24.662], [3.995, 5.652, 28.521], [3.995, 7.137, 30.351], [5.976, 8.493, 30.402], [5.995, 9.947, 28.521]]}, "superlattice_after_relaxing": {"cell_A": [[7.99, 0.0, 0.0], [0.0, 11.3, 0.0], [0.0, 0.0, 31.414]], "symbols": ["Ge", "Ge", "Ge", "Ge", "Ge", "Ge", "Ge", "Ge", "Ge", "Ge", "Ge", "Ge", "Ge", "Ge", "Ge", "Ge", "Ge", "Ge", "Ge", "Ge", "Ge", "Ge", "Ge", "Ge", "Ge", "Ge", "Ge", "Ge", "Ge", "Ge", "Ge", "Ge", "Ge", "Ge", "Ge", "Ge", "Ge", "Ge", "Ge", "Ge", "Ge", "Ge", "Ge", "Ge", "Ge", "Ge", "Ge", "Ge", "Ge", "Ge", "Ge", "Ge", "Ge", "Ge", "Ge", "Ge", "Ge", "Ge", "Ge", "Ge", "Ge", "Ge", "Ge", "Ge", "In", "P", "Ga", "P", "Ga", "P", "Ga", "P", "In", "P", "Ga", "P", "Ga", "P", "Ga", "P", "Ga", "P", "Ga", "P", "Ga", "P", "Ga", "P", "In", "P", "Ga", "P", "Ga", "P", "Ga", "P", "In", "P", "Ga", "P", "Ga", "P", "Ga", "P", "In", "P", "Ga", "P", "Ga", "P", "Ga", "P", "Ga", "P", "Ga", "P", "Ga", "P", "Ga", "P", "In", "P", "Ga", "P", "Ga", "P", "Ga", "P"], "positions_A": [[7.99, 0.065, 0.976], [7.99, 1.527, 2.949], [1.998, 2.945, 2.97], [1.999, 4.282, 0.927], [7.99, 0.109, 4.945], [7.99, 1.521, 6.941], [1.998, 2.933, 6.975], [1.998, 4.344, 4.975], [7.99, 0.113, 8.936], [7.99, 1.532, 10.92], [1.995, 2.947, 10.987], [1.998, 4.349, 8.974], [7.99, 0.123, 12.9], [7.99, 1.483, 14.901], [2.019, 2.845, 14.961], [2.007, 4.357, 13.005], [7.99, 5.712, 0.973], [7.99, 7.179, 2.946], [1.999, 8.599, 2.971], [1.997, 9.932, 0.924], [7.99, 5.76, 4.945], [7.99, 7.174, 6.945], [1.998, 8.587, 6.976], [1.997, 9.995, 4.976], [7.99, 5.759, 8.939], [7.99, 7.159, 10.939], [1.994, 8.579, 10.983], [1.996, 9.997, 8.98], [7.99, 5.774, 12.951], [7.99, 7.178, 14.942], [2.017, 8.566, 14.959], [1.999, 10.018, 12.975], [3.995, 0.066, 0.954], [3.995, 1.524, 2.94], [5.992, 2.945, 2.97], [5.992, 4.282, 0.927], [3.995, 0.108, 4.945], [3.995, 1.518, 6.951], [5.992, 2.933, 6.975], [5.992, 4.344, 4.975], [3.995, 0.113, 8.959], [3.995, 1.537, 10.954], [5.995, 2.947, 10.987], [5.992, 4.349, 8.974], [3.995, 0.122, 12.943], [3.995, 1.391, 15.021], [5.971, 2.845, 14.961], [5.984, 4.357, 13.005], [3.995, 5.714, 0.979], [3.995, 7.179, 2.949], [5.992, 8.599, 2.971], [5.994, 9.932, 0.924], [3.995, 5.759, 4.945], [3.995, 7.174, 6.94], [5.992, 8.587, 6.976], [5.993, 9.995, 4.976], [3.995, 5.761, 8.932], [3.995, 7.173, 10.919], [5.996, 8.579, 10.983], [5.994, 9.997, 8.98], [3.995, 5.775, 12.909], [3.995, 7.144, 14.905], [5.974, 8.566, 14.959], [5.992, 10.018, 12.975], [7.99, 11.217, 16.957], [0.0, 1.371, 19.026], [2.01, 2.666, 18.96], [1.998, 4.006, 17.005], [0.0, -0.108, 20.848], [7.99, 1.372, 22.677], [2.01, 2.68, 22.701], [2.009, 4.17, 20.827], [7.99, 5.563, 16.964], [7.99, 7.051, 19.012], [2.014, 8.369, 18.957], [2.089, 9.752, 17.007], [-0.0, 5.554, 20.848], [-0.0, 7.053, 22.693], [2.014, 8.384, 22.707], [1.997, 9.841, 20.827], [3.995, 11.206, 16.993], [3.995, 1.291, 18.95], [5.98, 2.666, 18.96], [5.993, 4.006, 17.005], [3.995, 11.182, 20.849], [3.995, 1.292, 22.753], [5.98, 2.68, 22.701], [5.981, 4.17, 20.827], [3.995, 5.564, 16.956], [3.995, 7.025, 19.023], [5.976, 8.369, 18.957], [5.901, 9.752, 17.007], [3.995, 5.541, 20.848], [3.995, 7.027, 22.68], [5.976, 8.384, 22.707], [5.993, 9.841, 20.827], [7.99, 11.172, 24.715], [0.0, 1.373, 26.757], [2.012, 2.675, 26.647], [1.998, 3.968, 24.677], [-0.0, -0.117, 28.588], [7.99, 1.382, 30.435], [1.997, 2.759, 30.423], [2.005, 4.167, 28.501], [7.99, 5.523, 24.711], [7.99, 7.067, 26.726], [2.016, 8.393, 26.652], [2.092, 9.715, 24.677], [-0.0, 5.536, 28.549], [-0.0, 7.015, 30.421], [1.996, 8.396, 30.43], [1.997, 9.83, 28.531], [3.995, 11.171, 24.689], [3.995, 1.285, 26.631], [5.978, 2.675, 26.647], [5.992, 3.968, 24.677], [3.995, 11.178, 28.546], [3.995, 1.384, 30.402], [5.994, 2.759, 30.423], [5.986, 4.167, 28.501], [3.995, 5.523, 24.717], [3.995, 7.037, 26.754], [5.975, 8.393, 26.652], [5.898, 9.715, 24.677], [3.995, 5.53, 28.579], [3.995, 7.022, 30.434], [5.994, 8.396, 30.43], [5.993, 9.83, 28.531]]}, "run_times": ["r²SCAN+rVV10 relaxation of a strained layer in VASP, 2 runs (4 to 32 atoms): 65 to 1,312 s each on 16 vCPUs (AMD EPYC, Intel Xeon).", "r²SCAN and HSE06 levels of a strained layer in VASP, 2 runs (4 to 32 atoms): 246 to 1,632 s each on 16 vCPUs (AMD EPYC, Intel Xeon).", "r²SCAN levels of a strained layer, without and with spin–orbit coupling, in VASP, 2 runs (4 to 32 atoms): 62 to 751 s each on 16 vCPUs (AMD EPYC, Intel Xeon).", "r²SCAN relaxation of the superlattice in VASP (128 atoms): 2,145 s on 60 vCPUs (AMD EPYC)."]}